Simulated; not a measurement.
{"material": "amorphous Si₆₂H₃₀C₈ at 1.875 g/cm³", "family": "covalent amorphous films", "design": {"base": "Si", "second": "H", "second_percent": 30, "third": "C", "third_percent": 8, "fourth": null, "fourth_percent": 0, "packing": 85}, "nominal_atomic_percent": {"C": 8.0, "H": 30.0, "Si": 62.0}, "method": "One cell of this glass, which learned potentials quenched from the melt and DFT then relaxed. One cell's values scatter about the glass's. Springs hindered gas molecules from forming while it was hot, and where there is Si they also hinder any O from bonding to C or H. The density is an input. So fast a quench leaves far more dangling bonds than a real film has, and the composition may really crystallise or unmix. VASP then calculated the cells in r²SCAN+rVV10 at one k-point, without spin. A cell counts as relaxed if no force is over 0.15 eV/Å. A learned potential proposes how the ions follow a strain or a field, and directions in which it slides are pinned. That can leave one cell's modulus a fifth too high. The moduli are Voigt's averages, an upper bound. Neighbours are counted within 0.4 Å of the sum of their covalent radii but not across four-membered rings, and their means are over the atoms other than hydrogen. The mean bond length averages each kind of bond's median, and leaves out bonds to hydrogen. The formation energy is from the elements' crystals and molecules, whose runs had their own cutoff and k-meshes, with no correction. The electrons' responses are plain r²SCAN's. The spectrum is of independent electrons on a finer mesh, with the empty bands raised by HSE06's shift. The index is at 633 nm, from ε∞ in a finite field, with that spectrum's dispersion. A defect's absorption can pull a cell's index below √ε∞.", "check_against_measurements": {"summary": "Against measurements on deposited films, at their measured densities, this method's mean error, and its root-mean-square error in a change, were: Young's modulus 15% high and 31% (9 cases, and 4 with no value); index 31% high and 76% (10 cases, and 7 with no value); dielectric constant κ 4% low and 23% (13 cases, and 1 with no value). Over amorphous materials of all sorts, they were 1% high and 2% for 50 bond lengths, and 1% high and 13% for 53 coordination numbers. The index did no better than predicting no change. No formation energy or thermal conductivity was compared.", "properties": {"Young's modulus": {"bar": "missed, with an error in a change of 31%, against a bar of 22% and 143% for predicting no change", "least_change_taken_as_resolved": "37%"}, "dielectric constant κ": {"bar": "missed, with an error in a change of 23%, against a bar of 15% and 40% for predicting no change", "least_change_taken_as_resolved": "27%"}, "mean bond length": {"bar": "missed, with an error in a change of 2.7% among films, against a bar of 2% and 22% for predicting no change", "least_change_taken_as_resolved": "4%"}, "mean coordination number": {"bar": "missed, with an error in a change of 13% (15% among films), against a bar of 10% and 69% for predicting no change", "least_change_taken_as_resolved": "17%"}}, "failed": {"refractive index": "an error in a change of 76%, against a bar of 3.5% and 18% for predicting no change"}}, "caution": "Some of these results are doubtful; see the notes after them.", "atoms_in_the_cell": {"C": 10, "H": 38, "Si": 79}, "density_g_per_cm3": 1.875, "youngs_modulus_gpa": 63.717, "mean_coordination": 3.978, "mean_bond_length_angstrom": 2.333, "formation_energy_ev_per_atom": 0.138, "pressure_gpa": -0.726, "bulk_modulus_gpa": 37.608, "shear_modulus_gpa": 26.165, "hse06_gap_between_levels_at_gamma_ev": 0.833, "failures": ["It gave no response to a field. Its ε∞ was very uneven or far too large, as a level in the gap can make it, and is left out."], "structure_from_the_learned_potential": {"cubic_cell_side_angstrom": 12.816, "positions_angstrom": {"C": [[6.862, 10.285, 9.138], [8.568, 9.514, 5.633], [5.118, 2.11, 3.362], [6.962, 4.614, 11.648], [5.876, 0.617, 8.801], [8.643, 2.089, 10.843], [11.358, 2.556, 9.237], [7.356, 8.643, 12.407], [8.308, 3.246, 8.105], [8.48, 9.132, 0.495]], "H": [[6.383, 3.626, 5.166], [7.014, 9.21, 9.058], [5.946, 7.012, 10.253], [7.644, 3.814, 8.764], [5.877, 10.488, 9.557], [4.986, 1.648, 2.381], [8.409, 7.477, 7.92], [8.363, 12.221, 4.813], [6.099, 6.775, 6.294], [6.571, 9.397, 12.305], [7.586, 1.934, 10.576], [6.124, 12.685, 5.422], [7.659, 2.518, 7.606], [6.331, 0.472, 7.822], [8.884, 10.074, 0.113], [7.624, 10.711, 9.79], [6.338, 3.871, 12.143], [7.682, 10.136, 5.747], [8.29, 8.465, 5.707], [7.718, 8.41, 11.403], [9.015, 9.698, 4.657], [9.283, 9.759, 6.419], [6.58, 0.309, 9.571], [4.983, 0.0, 8.875], [7.448, 7.04, 3.844], [6.891, 7.743, 12.811], [5.475, 3.791, 9.443], [8.101, 9.347, 1.5], [6.078, 1.782, 3.754], [5.608, 1.663, 8.932], [6.67, 9.189, 3.447], [9.389, 9.162, 9.385], [5.522, 11.747, 11.85], [6.491, 4.937, 10.73], [7.61, 12.749, 12.185], [5.168, 3.188, 3.223], [7.048, 5.485, 12.298], [6.937, 10.737, 8.149]], "Si": [[1.431, 0.942, 0.653], [2.605, 2.86, 6.163], [1.096, 11.55, 1.08], [11.673, 8.905, 1.982], [7.574, 5.756, 3.098], [2.946, 8.463, 1.084], [0.683, 8.503, 0.428], [11.479, 12.145, 9.004], [9.93, 7.934, 0.687], [3.678, 1.551, 4.456], [5.284, 8.962, 3.945], [2.523, 3.363, 8.512], [0.702, 10.446, 11.879], [0.379, 11.89, 5.623], [8.743, 0.883, 12.387], [3.471, 11.105, 6.801], [3.868, 4.439, 1.286], [9.949, 0.408, 7.536], [8.926, 4.454, 6.77], [1.929, 1.257, 9.589], [3.23, 8.419, 9.703], [2.133, 10.551, 4.891], [8.546, 2.25, 1.471], [11.595, 5.607, 2.895], [0.342, 4.797, 1.27], [12.225, 1.341, 12.397], [9.704, 4.005, 0.555], [10.795, 7.162, 11.426], [5.513, 5.915, 1.805], [10.71, 12.393, 12.812], [2.975, 1.182, 11.748], [3.087, 6.69, 4.91], [11.406, 7.325, 6.515], [0.333, 6.958, 11.543], [12.802, 5.394, 6.52], [11.079, 3.879, 6.134], [11.36, 10.948, 11.02], [1.868, 5.371, 12.398], [12.648, 1.651, 3.979], [0.722, 1.393, 6.157], [8.664, 3.964, 11.335], [1.806, 4.754, 5.012], [7.752, 4.048, 4.752], [11.85, 3.63, 12.491], [4.013, 7.334, 2.859], [10.742, 8.973, 9.981], [11.695, 11.298, 1.972], [9.482, 6.451, 7.785], [9.489, 0.326, 5.124], [1.97, 7.758, 7.015], [2.224, 11.851, 8.663], [4.057, 10.909, 3.582], [9.085, 2.33, 3.777], [1.971, 3.997, 2.72], [12.025, 7.665, 4.1], [0.775, 5.007, 8.725], [3.417, 3.507, 11.966], [9.53, 5.939, 1.822], [1.152, 7.302, 9.306], [4.998, 7.715, 5.928], [4.056, 11.857, 12.111], [9.488, 2.128, 9.131], [3.93, 8.96, 7.545], [4.171, 4.355, 9.883], [12.407, 1.212, 10.037], [4.522, 6.653, 10.502], [11.645, 2.063, 7.413], [3.336, 10.809, 1.327], [9.921, 5.532, 10.001], [0.211, 10.967, 7.781], [3.982, 6.652, 12.79], [4.663, 12.412, 5.255], [12.355, 8.727, 8.198], [1.858, 1.699, 2.854], [2.716, 10.567, 10.614], [11.496, 12.416, 4.063], [11.815, 4.176, 10.069], [11.167, 3.465, 3.881], [1.345, 8.338, 4.87]]}}, "structure_relaxed_by_dft": {"cubic_cell_side_angstrom": 12.816, "positions_angstrom": {"C": [[6.897, 10.285, 9.161], [8.609, 9.519, 5.647], [5.098, 2.182, 3.374], [6.955, 4.685, 11.611], [5.857, 0.609, 8.854], [8.644, 2.103, 10.822], [11.36, 2.541, 9.228], [7.377, 8.625, 12.38], [8.314, 3.255, 8.078], [8.507, 9.131, 0.456]], "H": [[6.38, 3.665, 5.209], [7.047, 9.207, 9.082], [5.977, 6.996, 10.208], [7.662, 3.845, 8.738], [5.911, 10.486, 9.586], [4.983, 1.746, 2.374], [8.385, 7.447, 7.916], [8.347, 12.208, 4.783], [6.142, 6.808, 6.247], [6.585, 9.376, 12.268], [7.586, 1.94, 10.55], [6.137, 12.726, 5.404], [7.65, 2.528, 7.588], [6.364, 0.447, 7.9], [8.924, 10.063, 0.051], [7.664, 10.717, 9.808], [6.311, 3.958, 12.115], [7.705, 10.116, 5.78], [8.356, 8.458, 5.696], [7.739, 8.378, 11.376], [9.049, 9.745, 4.674], [9.32, 9.764, 6.441], [6.513, 0.299, 9.668], [4.948, 0.005, 8.883], [7.416, 7.056, 3.815], [6.92, 7.722, 12.798], [5.48, 3.762, 9.515], [8.133, 9.377, 1.46], [6.063, 1.847, 3.762], [5.594, 1.663, 8.956], [6.656, 9.18, 3.402], [9.429, 9.046, 9.405], [5.549, 11.759, 11.878], [6.499, 5.02, 10.687], [7.622, 12.759, 12.12], [5.147, 3.268, 3.269], [7.083, 5.555, 12.263], [6.963, 10.735, 8.169]], "Si": [[1.432, 0.96, 0.656], [2.583, 2.837, 6.171], [1.077, 11.575, 1.051], [11.691, 8.886, 1.983], [7.54, 5.763, 3.076], [2.935, 8.488, 1.092], [0.688, 8.523, 0.431], [11.486, 12.134, 8.974], [9.943, 7.913, 0.685], [3.677, 1.566, 4.457], [5.281, 8.995, 3.943], [2.537, 3.358, 8.524], [0.717, 10.462, 11.849], [0.382, 11.872, 5.615], [8.72, 0.921, 12.406], [3.498, 11.129, 6.795], [3.774, 4.433, 1.307], [9.948, 0.422, 7.51], [8.948, 4.454, 6.739], [1.932, 1.252, 9.592], [3.261, 8.426, 9.702], [2.154, 10.544, 4.908], [8.163, 2.326, 1.425], [11.539, 5.567, 2.891], [0.283, 4.738, 1.277], [12.212, 1.306, 12.395], [9.632, 3.928, 0.567], [10.852, 7.111, 11.459], [5.418, 5.899, 1.88], [10.673, 12.382, 12.809], [2.978, 1.165, 11.748], [3.109, 6.633, 4.952], [11.432, 7.325, 6.538], [0.4, 6.979, 11.559], [0.003, 5.399, 6.551], [11.109, 3.879, 6.121], [11.367, 10.95, 11.003], [1.867, 5.322, 12.467], [12.628, 1.627, 3.981], [0.704, 1.382, 6.153], [8.651, 3.984, 11.318], [1.772, 4.738, 5.023], [7.747, 4.03, 4.724], [11.778, 3.582, 12.509], [3.953, 7.396, 2.908], [10.784, 8.935, 10.019], [11.689, 11.291, 1.958], [9.491, 6.454, 7.775], [9.459, 0.336, 5.084], [2.06, 7.677, 6.986], [2.244, 11.858, 8.658], [4.036, 10.935, 3.576], [9.037, 2.31, 3.677], [1.892, 3.956, 2.748], [12.059, 7.609, 4.088], [0.783, 5.007, 8.757], [3.4, 3.482, 11.98], [9.491, 5.909, 1.773], [1.198, 7.288, 9.346], [5.013, 7.734, 5.926], [4.081, 11.864, 12.113], [9.475, 2.123, 9.111], [3.957, 8.976, 7.547], [4.174, 4.355, 9.914], [12.412, 1.194, 10.029], [4.554, 6.664, 10.512], [11.641, 2.047, 7.396], [3.313, 10.841, 1.326], [9.94, 5.531, 10.0], [0.233, 10.947, 7.787], [4.062, 6.723, 0.001], [4.68, 12.433, 5.242], [12.396, 8.702, 8.232], [1.851, 1.656, 2.878], [2.742, 10.573, 10.614], [11.479, 12.392, 4.062], [11.815, 4.153, 10.075], [11.125, 3.423, 3.869], [1.371, 8.331, 4.888]]}}, "notes_on_the_results": {"known_limit": "A later test found that the cells of amorphous Si₆₂H₃₀C₈ at 1.875 g/cm³ (a packing of 85) have partly unmixed. On average, Si is 95% of the atoms in a cell's richer half and 37% in the other, where a random mix would give about 69% and 55%. The means over the cells may therefore depend on their size, and needn't be a uniform film's. "}, "run_times": ["melt and quenches on learned NEPs in LAMMPS, and an anneal on PET-MAD-S 1.6, 6 runs (126 to 128 atoms): 5,557 to 6,686 s each on 4 vCPUs (AMD EPYC).", "r²SCAN+rVV10 relaxation in VASP, 6 runs (126 to 128 atoms): 854 to 1,135 s each on 16 vCPUs (AMD EPYC).", "r²SCAN response to a field in VASP, with no result, 2 runs: 98 to 106 s each on 16 vCPUs (AMD EPYC).", "r²SCAN+rVV10 elastic constants in VASP, 6 runs (126 to 128 atoms): 1,147 to 1,946 s each on 16 vCPUs (AMD EPYC).", "HSE06 levels in VASP, 4 runs (126 to 127 atoms): 118 to 148 s each on 16 vCPUs (AMD EPYC).", "r²SCAN optical spectrum in VASP, 4 runs (126 to 127 atoms): 479 to 748 s each on 16 vCPUs (AMD EPYC, Intel Xeon).", "r²SCAN response to a field in VASP, 2 runs (127 atoms): 1,504 to 1,892 s each on 16 vCPUs (AMD EPYC, Intel Xeon).", "r²SCAN+rVV10 force constants in VASP, 2 runs (127 atoms): 690 to 1,042 s each on 16 vCPUs (AMD EPYC, Intel Xeon)."]}